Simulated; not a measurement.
{"formula": "Tl8NpS6", "space_group": "R-3", "property": "refractive index and optical absorption", "method": {"name": "r²SCAN+rVV10 by independent particles, moved to HSE06's gap, without excitons, local fields, phonons or spin–orbit coupling", "program": "dft", "known_error": "We have no test on magnets, and in our tests on 54 other crystals with direct gaps over 1.2 eV, it missed the refractive index measured below the gap by 3% on average."}, "notes": ["Spin–orbit coupling, which is left out, splits a partly filled f shell, and may change the gap and this spectrum markedly.", "The onsets share the error of HSE06's gap. We have no test on such magnets, and in our tests on four magnetic dioxides of actinides HSE06 missed the measured gap by 0.3 eV on average.", "The remaining notes are on the crystal's structure and ground state.", "A partly filled 5f shell has several states in r²SCAN, and a calculation can end in one that is up to 0.1 eV per atom above the lowest, with another gap and another ranking of the magnetic orders.", "The ground state's moments on neptunium are the spins alone, without the orbital moments that spin–orbit coupling brings. The real moments on neptunium, and their order, may be quite different, or they may vanish.", "r²SCAN puts the filled 5f levels of neptunium too high and the empty ones too low, so the real gap may be much wider than r²SCAN's.", "r²SCAN+rVV10 can choose the wrong magnetic order, or give one to a crystal that really has none."], "caution": "Some of these results are doubtful; see the notes after them.", "values": {"refractive_index_at_long_wavelengths": 2.97, "electronic_permittivity": 8.84, "refractive_index_at_589_nm": 3.55, "refractive_index_at_589_nm_by_polarisation": {"across c": 3.5, "along c": 3.65}, "birefringence_at_long_wavelengths": 0.052, "birefringence_at_589_nm": 0.16, "abbe_number": null, "onset_of_direct_absorption_at_1_per_μm_eV": 1.96, "onset_above_band_gap_eV": 0.21, "onset_of_direct_absorption_at_10_per_μm_eV": 2.48, "direct_absorption_at_589_nm_per_μm": 2.7, "efficiency_of_an_ideal_solar_cell_0.5_μm_thick_by_direct_absorption_percent": 21.0}, "structure": {"cell": {"a": 7.421, "c": 27.351}, "sites": [["Tl", "6c", 0, 0, 0.3307], ["Tl", "18f", 0.004, 0.3196, 0.2154], ["Np", "3a", 0, 0, 0], ["S", "18f", 0.0184, 0.3001, 0.0603]], "relaxed_in": "r²SCAN+rVV10", "starting_structure": "a calculated one from the Alexandria database"}, "ground_state": {"method": "r²SCAN+rVV10", "program": "dft", "energy_above_hull_meV_per_atom": 31, "magnetic_order": "antiferromagnetic"}, "notes_on_the_results": {"notes": ["Every transition is moved up by 0.52 eV, which makes the least direct gap 1.80 eV, as in HSE06. The band gap in HSE06 is 1.75 eV, and without phonons nothing is absorbed between the two.", "The transition across r²SCAN+rVV10's least direct gap is forbidden or nearly so: its Kane energy 2|p|²/m is under 0.01 eV. The first transition at that point whose mean Kane energy is 1 eV or more lies 0.87 eV higher.", "The polarisations' onsets lie close together: their spread, from where one reaches 1 per μm to where all do, is 0.03 eV.", "Up to 9 eV, the mean ε₂, smoothed by 0.1 eV, has a peak of 14 at 4.7 eV.", "Light of 589 nm lies above the direct gap, so the index there is the real part of a complex one, which we haven't tested and which can change fast with the wavelength. The mean index rises by 0.6201 from 656 to 486 nm, for an Abbe number of 4.1, which doesn't count, since the crystal absorbs at or near those wavelengths.", "Sunlight (AM1.5G) offers 21.1 mA/cm² above the band gap of 1.75 eV, of which a film 500 nm thick on a mirror, with no reflection at its front, absorbs 15.8 by direct transitions. With only the radiative loss of a perfect absorber with that gap, a film's efficiency would be 21.0%.", "In a magnet one shift for all transitions is crude, and those within an ion's own shell, which colour many such crystals, are missing. Local fields would lower the index and the absorption most for light polarised perpendicular to its layers. In our tests on four layered semiconductors, that index less the one within the layers was 0.2 to 0.6 too high, so a large birefringence may be half the real one, and a small one many times too small or of the wrong sign. With Tl and Np, spin–orbit coupling could lower the edge by anything from almost nothing to about 1.2 eV, and no value from this spectrum is corrected for that. If p, d or f levels of Tl and Np form a band edge, spin–orbit coupling mixes them, which can brighten a weak or forbidden transition, though not one that parity forbids. r²SCAN+rVV10 misplaces the f levels of Np, so the transitions from or to them are unreliable.", "The order of its spins splits polarisations that the given structure makes alike, so the spread of the onsets is unsure, and the birefringence may owe something to that order."]}, "run_times": {"this_property": ["HSE06 single point with band energies, 2 runs (30 atoms, 8 k-points, bands at 5 k-points, spin-polarised): 19 to 25 min each on 32 vCPUs (Intel Xeon).", "PBEsol+U single point, 2 runs (30 atoms, 4 k-points, spin-polarised): 80 s to 11 min each on 4 vCPUs (Intel Xeon).", "PBEsol+U search for the lowest filling of the orbitals (30 atoms, 4 k-points, spin-polarised, light settings): 11 min on 4 vCPUs (Intel Xeon).", "r²SCAN+rVV10 single point with independent-particle optics (30 atoms, 54 k-points, 177 empty bands, k·p interpolation between the k-points, spin-polarised): 61 min on 32 vCPUs (Intel Xeon).", "r²SCAN+rVV10 single point with independent-particle optics (30 atoms, 54 k-points, 1 k-point for the optics, 71 empty bands, spin-polarised): 10 min on 16 vCPUs (Intel Xeon).", "Together these used 60 vCPU-hours."]}}